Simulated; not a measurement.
{"title": "Selective deposition: binding and first reactions of Hf(NMe₂)₄ [tetrakis(dimethylamido)hafnium] on chlorinated monoclinic HfO₂(-111), with 2.3 terminal Cl and 6.9 bridging Cl per nm²", "notation": "A star marks what is bound to the surface. NMe₂ is dimethylamido.", "series": [{"series": "Selective deposition: Hf(NMe₂)₄ [tetrakis(dimethylamido)hafnium] on each surface", "what_changes": "the surface"}, {"series": "Selective deposition: each precursor on chlorinated monoclinic HfO₂(-111), with 2.3 terminal Cl and 6.9 bridging Cl per nm²", "what_changes": "the precursor"}], "method": {"slab": "The slab was cut from the bulk crystal, with 3 trilayers, of which the lowest is held. Some of the top layer's O were each exchanged for two Cl, at places that were sought with the learned potential PET-MAD and ranked in r²SCAN+rVV10. Its back has the same ending, which is held too. For this record DFT relaxed all but the 42 held atoms of the slab's 120 (Hf₃₆O₆₀Cl₂₄), in a periodic cell of 11.87 by 12.09 Å at 114° (1.31 nm²) that is 32.5 Å high.", "dft": "Plane-wave PAW DFT, with a cutoff of 540 eV (around which the plane waves fade out), the Γ point alone, Gaussian smearing of 0.01 eV and a dipole correction. Each gas is one molecule in a box, at the same cutoff. Structures were converged on r²SCAN+rVV10's own forces, to 0.03 eV/Å unless a doubt says otherwise, by our optimiser, in which a learned potential only chooses the next point. Each energy is then a single point with a search for lower electronic states, magnetic ones included. The values in HSE06-D3(BJ), optB88-vdW and rev-vdW-DF2 are such single points on r²SCAN+rVV10's structures, and not those methods' own minima or saddles. ωB97M-V was run only where r²SCAN+rVV10 gives the slab a gap of over 1.2 eV in all the states concerned.", "search_for_poses": "Poses of the whole molecule were proposed by the learned potential PET-MAD-S 1.6.0 and another learned potential, from 240 starts and by brief heating. DFT relaxed 6 of the lowest. The bound state is the lowest that stayed whole, of those and of the reactions' own starts, and a lower one may exist.", "search_for_reactions": "The sorts of reaction were chosen by rule, from the molecule's groups and the face's sites. Each was searched with the potential PET-MAD (PET-MAD-S 1.6, learned from r²SCAN without spin), with D3(BJ) added, from many docked starts at a few sites of each kind and from the lowest poses, by climbing from half-made bonds and by driving them. A second search with a learned potential proposed further paths. DFT followed the likeliest paths of the likeliest sorts, going by their tops and by how firmly their products are held. A product is its own path's, and a lower one may lie at another site. A saddle has a negative curvature in DFT, and was followed down on both sides. No barrier was searched for between the gas, the bound state and a path's own start. A lower path, or another reaction altogether, may exist.", "warnings": "The optimiser's points go through the program's interface for dynamics, which can warn of a trajectory's energy whenever the search jumps to an unrelated structure. A real change of electronic state at a given structure shows against its single point, and is then listed as a doubt.", "states": "All of these are r²SCAN+rVV10's, unless a key names another method. An atom's number is its place in the cell, and a bonded neighbour is any atom within about 1.3 times the sum of the covalent radii, which at a saddle can be a mere contact. Energies count from the surface before the step, with any arriving gas far away. An imaginary wavenumber is from DFT's curvature along a direction that the optimiser's model gave, so its size is a lower limit. A slab's gap and edges are those of the whole thin slab at its k-points, surface states and underside included, so they aren't the material's own. Where a molecule has no bound empty level, its LUMO is a state of its box. The dipole is the whole cell's, and is positive where its positive end is on top. Lists of vibrations hold the other atoms still, and so can give a smaller imaginary one. Positions are those of the molecule and the atoms that hold it, with the vacuum along +z."}, "known_errors": ["This method's transition states missed our check against measurements: r²SCAN+rVV10 put 18 of 19, mostly of small molecules on silicon and metals, lower against the gas than experiments do, and was off by 0.38 eV on average (76% of their mean size, or 3.7 decades in a rate at 250 °C), and rev-vdW-DF2 by 0.30 eV (59%). A second check judged r²SCAN+rVV10's mean errors by pass marks that we fixed beforehand. Its measurements are mostly of small molecules, and its desorptions mostly of weakly bound ones, near 200 K. The 55 free-energy barriers to desorption from metals were 22% off, mostly too high, which passes, but is no better than guessing one value for all (rev-vdW-DF2 was 30% off, mostly too low, and misses). Without Au and Ag r²SCAN+rVV10's error is 32%, which would miss. The 31 on bare oxides and graphite were 18% off, which passes (rev-vdW-DF2 was 29% off, and misses). The 20 prefactors of desorption were 1.5 decades off, mostly too high, which only just passes, but is no better than guessing one value for all. The 16 free-energy barriers to a first reaction on metals were 26% off, mostly too low, which misses (rev-vdW-DF2 was 26% off, mostly too low, and misses). The 14 free-energy barriers to a layer's decomposition on metals were 51% off, mostly too high, which misses, and is no better than guessing one value for all (rev-vdW-DF2 was 50% off, and misses). The worst was four times too high, in a perfect layer that left its fragments no free site, and 3 more layers gave no value. The 10 chances that a precursor reacts at a collision were 4.2 decades off, too high in 8, which misses, and is no better than guessing one value for all (rev-vdW-DF2 was 4.0 decades off, too high in 8, and misses). About half of those references are our estimates from the dose that saturates a face, whereas the calculation is for its best site. The 12 chances that H₂ or CH₄ reacts at a collision with a metal were 1.6 decades off, too high in 12, which passes (rev-vdW-DF2 was 1.0 decades off, too high in 10, and passes). The 43 full layers' densities were 27% off, which misses. On metals the outcome was right for 42 of 43 molecules that react on heating, and 18 of 27 that leave whole, which misses. Another 5 of its slowest cases hadn't ended. No rate was checked for a precursor of Mo, Ru or Hf, on a native oxide, or for any precursor on a layer.", "In r²SCAN+rVV10, 39 bound states moved by 0.02 eV on average (1% of the binding), and by 0.2 eV at most. The tops of 34 fastest reactions moved by 0.11 eV (11% of the barrier): four were lower by 0.1 to 0.5 eV, and three were higher, the worst by 0.8 and 1.2 eV. Once a slower reaction's top fell by 0.5 eV, which made it the fastest. Both searches share their potentials and their rules for sites, so they can miss the same path.", "Outside the rates, energies are electronic ones, extrapolated to no smearing, with no zero-point, thermal or entropy terms and no spin–orbit coupling. They hold for this slab and coverage, and the slab's size wasn't varied for this case.", "The face is one ideal slab, without steps, defects or impurities other than any that its description names, and it carries one such molecule in each cell.", "These are calculated steps on ideal slabs, and no forecast of whether or where a film grows, even where the methods agree. A rule that we built on such steps called 22 of 50 published cases of selective deposition rightly (44%), where always saying “no selectivity” gets 25."], "doubts": ["Its Cl are crowded, as close as about 3 Å, so taking one off also releases strain."], "binding": {"value": {"quantity": "adsorption energy, which is negative where it binds. With its sign turned it's the barrier to desorption, if none lies in the way of adsorption", "eV": {"r²SCAN+rVV10": -0.73, "HSE06-D3(BJ)": -0.92, "optB88-vdW": -0.94, "rev-vdW-DF2": -0.64}, "agreement": "The slab's 4 methods with dispersion agree on the sign, and span 0.30 eV, or 41% of r²SCAN+rVV10's value."}, "relaxed_poses_above_the_lowest_in_r²SCAN+rVV10_eV": "0.00, 0.02, 0.03, 0.05, 0.05, 0.13. These are the relaxations' own energies, before any search for a lower magnetic state.", "held_by": "no bond or hydrogen bond, going by distances", "shortest_distances_Å": {"its H to the face's Cl": 2.72}, "states": {"the surface alone": {"bonded_neighbours_Å": {"Cl112": "Hf108 2.56, Hf90 2.56", "Cl118": "Hf100 2.42"}, "bader_charges_e": {"Cl112": -0.66, "Cl118": -0.67}, "gap_eV": {"r²SCAN+rVV10": 3.65, "HSE06-D3(BJ)": 4.64}, "band_edges_from_the_vacuum_eV": {"r²SCAN+rVV10": {"highest_filled": -7.85, "lowest_empty": -4.2}, "HSE06-D3(BJ)": {"highest_filled": -8.45, "lowest_empty": -3.81}}, "dipole_e_Å": -0.02}, "the free molecule": {"bonded_neighbours_Å": {"Hf121": "N123 2.03, N141 2.03, N150 2.04, N132 2.04", "H126": "C122 1.10", "H157": "C151 1.10"}, "bader_charges_e": {"Hf121": 2.4, "H126": -0.02, "H157": -0.03}, "homo_lumo_gap_eV": {"r²SCAN+rVV10": 4.44, "HSE06-D3(BJ)": 4.79}}, "the bound molecule": {"bonded_neighbours_Å": {"Cl112": "Hf90 2.54, Hf108 2.56", "Cl118": "Hf100 2.43", "Hf121": "N123 2.03, N150 2.04, N132 2.04, N141 2.04", "H126": "C122 1.09", "H157": "C151 1.10"}, "bader_charges_e": {"Cl112": -0.66, "Cl118": -0.68, "Hf121": 2.4, "H126": 0.01, "H157": -0.04, "sum over the atoms from the gas": 0.04}, "gap_eV": {"r²SCAN+rVV10": 0.57, "HSE06-D3(BJ)": 1.5}, "dipole_e_Å": 0.11}}, "vibrations": {"method": "r²SCAN+rVV10, harmonic, with imaginary wavenumbers written as negative", "moving_atoms": "C8H24HfN4", "zero_point_energy_less_the_reactants_eV": 0.04, "wavenumbers_per_cm": [3095, 3075, 3070, 3056, 3050, 3036, 3018, 3007, 2979, 2974, 2974, 2961, 2954, 2949, 2949, 2936, 2932, 2928, 2927, 2926, 2919, 2917, 2914, 2909, 1512, 1511, 1508, 1505, 1493, 1491, 1490, 1486, 1475, 1474, 1469, 1466, 1465, 1461, 1457, 1455, 1453, 1452, 1450, 1449, 1430, 1428, 1426, 1425, 1282, 1279, 1275, 1273, 1180, 1176, 1173, 1171, 1151, 1149, 1147, 1143, 1100, 1098, 1097, 1094, 1084, 1083, 1079, 1078, 988, 965, 960, 954, 534, 531, 528, 526, 331, 324, 313, 303, 297, 289, 283, 277, 272, 264, 259, 237, 224, 222, 217, 190, 181, 164, 157, 127, 119, 116, 101, 97, 86, 85, 73, 68, 48, 42, 38, 33, 26, 13, 11]}, "positions_Å": "Hf90 1.55 1.68 14.41; Hf100 4.50 3.37 14.98; Hf108 -1.35 3.44 15.14; Cl112 0.34 2.17 16.59; Cl118 3.77 3.70 17.27; Hf121 1.15 0.69 20.71; C122 4.13 0.73 19.49; N123 3.00 0.09 20.10; C124 3.29 -1.28 20.51; H125 4.48 0.16 18.61; H126 3.88 1.73 19.16; H127 4.99 0.79 20.18; H128 3.51 -1.92 19.64; H129 2.43 -1.72 21.03; H130 4.15 -1.32 21.19; C131 -1.54 -0.59 21.05; N132 -0.28 -0.73 20.35; C133 -0.18 -2.00 19.69; H134 -1.69 -1.39 21.79; H135 -1.59 0.37 21.58; H136 -2.39 -0.62 20.35; H137 0.76 -2.08 19.12; H138 -1.01 -2.15 18.98; H139 -0.21 -2.84 20.40; C140 2.23 0.47 23.63; N141 1.24 1.01 22.72; C142 0.27 1.82 23.43; H143 2.98 -0.11 23.08; H144 1.78 -0.18 24.39; H145 2.77 1.27 24.17; H146 -0.45 2.27 22.73; H147 -0.31 1.22 24.16; H148 0.74 2.64 23.98; C149 1.37 3.59 20.22; N150 0.47 2.47 20.00; C151 -0.85 2.91 19.62; H152 2.35 3.24 20.58; H153 1.55 4.16 19.30; H154 0.98 4.28 20.98; H155 -1.48 2.06 19.36; H156 -1.34 3.48 20.43; H157 -0.82 3.58 18.75"}, "reactions": [{"sort": "a swap of its NMe₂ for the face's Cl", "equation": "Cl* + Hf(NMe₂)₄ → NMe₂* + HfCl(NMe₂)₃", "reacting_bonds": {"where_the_path's_search_began": "in place of a Cl atom bonded to one Hf", "bonds_to_form": ["Hf121–Cl119", "N132–Hf102"], "bonds_to_break": ["Hf121–N132"], "bonds_free_to_break_or_stay": ["Cl119–Hf102"]}, "outcome": "Two saddles were found on the path.", "doubts": ["Some of these results are doubtful; see the notes after them."], "values": [{"quantity": "barrier, from the bound molecule to the highest saddle", "eV": {"r²SCAN+rVV10": 1.4, "HSE06-D3(BJ)": 1.54, "optB88-vdW": 1.29, "rev-vdW-DF2": 1.34}, "agreement": "The slab's 4 methods with dispersion span 0.25 eV, or 18% of r²SCAN+rVV10's value."}, {"quantity": "energy of the highest saddle, from the reactants apart", "eV": {"r²SCAN+rVV10": 0.67, "HSE06-D3(BJ)": 0.62, "optB88-vdW": 0.36, "rev-vdW-DF2": 0.7}, "agreement": "The slab's 4 methods with dispersion agree on the sign, and span 0.34 eV, or 51% of r²SCAN+rVV10's value."}, {"quantity": "reaction energy with all the products on the surface, from the reactants apart", "eV": {"r²SCAN+rVV10": -0.72, "HSE06-D3(BJ)": -0.85, "optB88-vdW": -0.9, "rev-vdW-DF2": -0.61}, "agreement": "The slab's 4 methods with dispersion agree on the sign, and span 0.29 eV, or 40% of r²SCAN+rVV10's value."}, {"quantity": "reaction energy with the by-product in the gas, from the reactants apart", "eV": {"r²SCAN+rVV10": -0.1, "HSE06-D3(BJ)": -0.04, "optB88-vdW": -0.11, "rev-vdW-DF2": -0.06}, "agreement": "The slab's 4 methods with dispersion agree on the sign, and span 0.07 eV, about a value near zero."}, {"quantity": "desorption energy of the by-product, which includes the surface's relaxation afterwards, with no barrier searched for", "eV": {"r²SCAN+rVV10": 0.62, "HSE06-D3(BJ)": 0.81, "optB88-vdW": 0.79, "rev-vdW-DF2": 0.55}, "agreement": "The slab's 4 methods with dispersion agree on the sign, and span 0.26 eV, or 42% of r²SCAN+rVV10's value."}], "notes": ["Where two minima follow each other on the path, the saddle between them wasn't located. They can differ in conformation or in bonding."], "states": [{"state": "the path's start", "is": "a minimum", "energy_eV": -0.69, "lengths_Å": {"Hf121–Cl119": 3.15, "N132–Hf102": 4.98, "Hf121–N132": 2.06, "Cl119–Hf102": 2.45}, "bonded_neighbours_Å": {"Hf102": "O99 1.98, O105 2.03, O92 2.06, O78 2.15, O85 2.31, Cl119 2.45, Cl110 2.71", "Cl119": "Hf102 2.45, Hf121 3.15", "Hf121": "N123 2.04, N150 2.04, N141 2.05, N132 2.06, Cl119 3.15", "N132": "C131 1.44, C133 1.45, Hf121 2.06"}, "bader_charges_e": {"Hf102": 2.66, "Cl119": -0.7, "Hf121": 2.41, "N132": -1.26, "sum over the atoms from the gas": 0.06}, "gap_eV": {"r²SCAN+rVV10": 0.4, "HSE06-D3(BJ)": 1.28}, "dipole_e_Å": -0.01}, {"state": "saddle 1", "is": "a saddle", "energy_eV": 0.61, "lengths_Å": {"Hf121–Cl119": 2.81, "N132–Hf102": 3.08, "Hf121–N132": 2.2, "Cl119–Hf102": 2.47}, "angles_deg": {"N132–Hf121–Cl119": 68, "Hf102–Cl119–Hf121": 110, "Hf121–N132–Hf102": 108, "Cl119–Hf102–N132": 60}, "imaginary_wavenumber_per_cm": 67, "bonded_neighbours_Å": {"Hf102": "O99 1.99, O105 2.01, O92 2.07, Cl119 2.47, Cl110 2.66, Cl113 3.08", "Cl119": "Hf102 2.47, Hf121 2.81", "Hf121": "N141 2.03, N150 2.04, N123 2.04, N132 2.20, Cl119 2.81", "N132": "C133 1.46, C131 1.47, Hf121 2.20"}, "bader_charges_e": {"Hf102": 2.64, "Cl119": -0.69, "Hf121": 2.4, "N132": -1.21}, "gap_eV": {"r²SCAN+rVV10": 1.37, "HSE06-D3(BJ)": 2.32}, "dipole_e_Å": 0.64, "other_bonds_since_the_reactants": "O78–Hf102 and O85–Hf102 parted"}, {"state": "intermediate 1", "is": "a minimum", "energy_eV": 0.33, "lengths_Å": {"Hf121–Cl119": 2.67, "N132–Hf102": 2.34, "Hf121–N132": 2.34, "Cl119–Hf102": 2.54}, "other_bonds_since_the_reactants": "Hf102–Cl113 formed, and O78–Hf102 and O85–Hf102 parted"}, {"state": "saddle 2", "is": "a saddle", "energy_eV": 0.67, "lengths_Å": {"Hf121–Cl119": 2.57, "N132–Hf102": 2.1, "Hf121–N132": 3.21, "Cl119–Hf102": 2.76}, "angles_deg": {"N132–Hf121–Cl119": 59, "Hf102–Cl119–Hf121": 103, "Hf121–N132–Hf102": 102, "Cl119–Hf102–N132": 72}, "imaginary_wavenumber_per_cm": 22, "bonded_neighbours_Å": {"Hf102": "O99 2.07, O105 2.08, O92 2.09, N132 2.10, Cl110 2.70, Cl119 2.76, Cl113 3.07", "Cl119": "Hf121 2.57, Hf102 2.76", "Hf121": "N141 2.01, N123 2.02, N150 2.03, Cl119 2.57, Cl115 2.93", "N132": "C133 1.46, C131 1.48, Hf102 2.10"}, "bader_charges_e": {"Hf102": 2.63, "Cl119": -0.73, "Hf121": 2.4, "N132": -1.25}, "gap_eV": {"r²SCAN+rVV10": 1.83, "HSE06-D3(BJ)": 2.78}, "dipole_e_Å": 0.9, "other_bonds_since_the_reactants": "Cl115–Hf121 formed, and O78–Hf102 and O85–Hf102 parted"}, {"state": "intermediate 2", "is": "a minimum", "energy_eV": -0.65, "lengths_Å": {"Hf121–Cl119": 2.41, "N132–Hf102": 2.07, "Hf121–N132": 6.73, "Cl119–Hf102": 6.37}}, {"state": "the path's end", "is": "a minimum", "energy_eV": -0.72, "lengths_Å": {"Hf121–Cl119": 2.41, "N132–Hf102": 2.03, "Hf121–N132": 6.9, "Cl119–Hf102": 6.44}, "bonded_neighbours_Å": {"Hf102": "O99 2.00, O105 2.05, O92 2.06, O78 2.38, O85 2.43, N132 2.03, Cl110 2.77", "Cl119": "Hf121 2.41", "Hf121": "N150 2.00, N123 2.01, N141 2.01, Cl119 2.41", "N132": "C133 1.44, C131 1.45, Hf102 2.03"}, "bader_charges_e": {"Hf102": 2.62, "Cl119": -0.72, "Hf121": 2.37, "N132": -1.25}, "gap_eV": {"r²SCAN+rVV10": 1.82, "HSE06-D3(BJ)": 2.8}, "dipole_e_Å": 0.62}, {"state": "the surface after the step", "is": "a minimum", "lengths_Å": {"N132–Hf102": 2.03}, "bonded_neighbours_Å": {"Hf102": "O99 2.00, O105 2.05, O92 2.06, O78 2.38, O85 2.42, N132 2.03, Cl110 2.76", "N132": "C133 1.45, C131 1.45, Hf102 2.03"}, "bader_charges_e": {"Hf102": 2.62, "N132": -1.25}, "gap_eV": {"r²SCAN+rVV10": 2.03, "HSE06-D3(BJ)": 2.97}, "band_edges_from_the_vacuum_eV": {"r²SCAN+rVV10": {"highest_filled": -5.77, "lowest_empty": -3.74}, "HSE06-D3(BJ)": {"highest_filled": -6.34, "lowest_empty": -3.36}}, "dipole_e_Å": 0.32}, {"state": "the leaving gas", "is": "a molecule of HfC₆H₁₈N₃Cl", "lengths_Å": {"Hf121–Cl119": 2.39}, "bonded_neighbours_Å": {"Cl119": "Hf121 2.39", "Hf121": "N150 2.01, N141 2.01, N123 2.01, Cl119 2.39"}, "bader_charges_e": {"Cl119": -0.72, "Hf121": 2.37}, "homo_lumo_gap_eV": {"r²SCAN+rVV10": 5.01, "HSE06-D3(BJ)": 5.39}}], "vibrations_at_its_top": {"method": "r²SCAN+rVV10, harmonic, with imaginary wavenumbers written as negative", "moving_atoms": "C8H24Cl2HfN4", "zero_point_energy_less_the_reactants_eV": 0.16, "wavenumbers_per_cm": [3168, 3143, 3125, 3104, 3099, 3098, 3095, 3062, 3057, 3009, 3007, 2997, 2986, 2980, 2980, 2974, 2968, 2960, 2950, 2947, 2943, 2941, 2940, 2934, 1520, 1511, 1508, 1503, 1500, 1496, 1491, 1487, 1482, 1480, 1477, 1474, 1468, 1465, 1462, 1458, 1457, 1455, 1451, 1448, 1431, 1426, 1424, 1421, 1278, 1271, 1269, 1255, 1164, 1150, 1149, 1149, 1146, 1145, 1142, 1121, 1097, 1095, 1093, 1088, 1075, 1069, 1068, 1063, 983, 963, 960, 912, 545, 539, 535, 530, 446, 369, 357, 343, 339, 334, 318, 310, 310, 292, 284, 270, 259, 252, 245, 231, 227, 220, 214, 207, 205, 199, 192, 179, 175, 154, 145, 132, 126, 118, 113, 99, 88, 78, 72, 72, 51, 49, 36, 22, -19]}, "positions_Å": {"saddle 2": "O92 0.82 7.35 14.82; O99 -1.59 8.86 15.26; Hf102 -0.83 7.12 16.08; O105 -2.00 5.55 15.38; Cl110 0.61 4.85 16.32; Cl113 0.97 9.53 16.70; Cl115 -2.47 10.85 17.09; Cl119 -3.04 7.65 17.66; Hf121 -2.11 9.19 19.48; C122 -2.87 7.06 21.39; N123 -1.81 8.00 21.08; C124 -0.84 8.07 22.14; H125 -2.48 6.04 21.54; H126 -3.40 7.35 22.30; H127 -3.61 7.01 20.58; H128 -1.31 8.34 23.10; H129 -0.07 8.81 21.93; H130 -0.34 7.09 22.30; C131 -0.95 5.77 18.66; N132 -0.26 6.95 18.09; C133 0.90 7.15 18.94; H134 -0.24 4.95 18.81; H135 -1.39 6.02 19.62; H136 -1.76 5.40 18.02; H137 0.59 7.29 19.98; H138 1.49 8.01 18.63; H139 1.56 6.27 18.92; C140 -4.89 10.61 19.40; N141 -3.79 10.05 20.17; C142 -4.01 10.28 21.59; H143 -5.85 10.17 19.71; H144 -4.77 10.43 18.34; H145 -4.96 11.70 19.55; H146 -3.20 9.86 22.19; H147 -4.08 11.35 21.80; H148 -4.96 9.82 21.92; C149 -1.13 12.04 19.99; N150 -0.73 10.64 19.83; C151 0.71 10.54 19.98; H152 -2.21 12.15 19.87; H153 -0.85 12.41 20.99; H154 -0.64 12.68 19.25; H155 1.05 9.51 19.92; H156 1.24 11.12 19.21; H157 1.02 10.94 20.96", "the surface after the step": "O78 -1.12 6.49 12.89; O85 -3.26 7.35 14.20; O92 0.86 7.40 14.57; O99 -1.53 8.98 14.85; Hf102 -1.07 7.07 15.20; O105 -2.17 5.33 15.24; Cl110 0.45 5.02 16.25; C131 -2.54 7.21 17.68; N132 -1.17 7.28 17.22; C133 -0.27 7.23 18.35; H134 -2.76 6.27 18.20; H135 -2.79 8.05 18.36; H136 -3.25 7.28 16.85; H137 -0.42 8.10 19.00; H138 0.77 7.23 18.03; H139 -0.45 6.33 18.95"}, "notes_on_the_results": {"doubts": ["Another proposed path, which might be lower, came to nothing in DFT. The path has a hump, at which no saddle was found."]}}], "rates": {"about": "Rates are by transition-state theory, from each named method's energies on r²SCAN+rVV10's structures, with a value for each temperature. The spread is the range of the methods' logarithms. rev-vdW-DF2 and optB88-vdW are close kin, so their agreement shows little. Gases are ideal, with their translation, rigid rotation, symmetry number and spin. Calculated vibrations are r²SCAN+rVV10's harmonic ones, of the whole molecule and of the surface's light atoms that it engages. A small imaginary one counts as real, and any under 50 cm⁻¹ is raised to that. Every site is taken to cover 0.2 nm², to match the calculated one, to ignore its neighbours and to trap each molecule that strikes it while it's empty. Desorption follows from that by detailed balance. “At once” marks a constant over kT/h, about 10¹³ s⁻¹, where this theory fails and no spread is given. A reaction's rate is how fast an unreacted site is converted for good, if that were its only reaction. A product can fall back until its by-product leaves, or until a further step uses it up, which is assumed to take a second. Only the time that a site spends unreacted is counted, so a rate can exceed that step's. The rate includes the wait for a molecule, so it can't exceed the collisions, and methods that all reach that limit may still differ on the barrier. Tunnelling, other conformers and a weakly bound molecule's free gliding are left out, so the spread isn't the whole error. These are single steps on an ideal face, and not rates of growth.", "celsius": [150, 250, 350, 450], "gas_pressure_Pa": 10, "log10_collisions_with_a_site_per_second": [4.1, 4.1, 4.0, 4.0], "the_whole_molecule": {"vibrations": "calculated", "entropy_of_adsorption_J_per_mol_K_at_250_C_and_1_bar": -219, "desorption": {"log10_rate_constant_per_second": {"r²SCAN+rVV10": [11.9, "at once", "at once", "at once"], "rev-vdW-DF2": ["at once", "at once", "at once", "at once"], "optB88-vdW": [9.4, 11.4, 12.6, "at once"], "HSE06-D3(BJ)": [9.6, 11.5, 12.7, "at once"]}}, "log10_share_of_sites_taken_if_it_did_not_react": {"r²SCAN+rVV10": [-7.7, -9.2, -10.2, -10.9], "rev-vdW-DF2": [-8.9, -10.1, -11.0, -11.6], "optB88-vdW": [-5.3, -7.3, -8.6, -9.5], "HSE06-D3(BJ)": [-5.5, -7.4, -8.7, -9.6], "spread": [3.6, 2.8, 2.4, 2.1]}}, "reactions": [{"equation": "Cl* + Hf(NMe₂)₄ → NMe₂* + HfCl(NMe₂)₃", "vibrations": "calculated", "over_its_transition_state_from_the_bound_molecule": {"log10_prefactor_per_second_at_250_C": 9.7, "arrhenius_activation_energy_eV_at_250_C": {"r²SCAN+rVV10": 1.47, "rev-vdW-DF2": 1.41, "optB88-vdW": 1.36, "HSE06-D3(BJ)": 1.61}, "log10_rate_constant_per_second": {"r²SCAN+rVV10": [-7.8, -4.5, -2.2, -0.6], "rev-vdW-DF2": [-7.1, -3.9, -1.7, -0.1], "optB88-vdW": [-6.5, -3.4, -1.3, 0.2], "HSE06-D3(BJ)": [-9.4, -5.8, -3.3, -1.5], "spread": [2.9, 2.4, 2.0, 1.7]}}, "log10_reverse_rate_constant_per_second": {"r²SCAN+rVV10": [-6.8, -3.6, -1.4, 0.2], "rev-vdW-DF2": [-5.9, -2.8, -0.8, 0.7], "optB88-vdW": [-5.2, -2.3, -0.3, 1.1], "HSE06-D3(BJ)": [-7.8, -4.4, -2.0, -0.4], "spread": [2.6, 2.1, 1.7, 1.5]}, "desorption_of_its_by_product": {"log10_prefactor_per_second_at_250_C": 17.9, "arrhenius_activation_energy_eV_at_250_C": {"r²SCAN+rVV10": 0.51, "optB88-vdW": 0.68, "HSE06-D3(BJ)": 0.7}, "log10_rate_constant_per_second": {"r²SCAN+rVV10": [11.7, 12.9, "at once", "at once"], "rev-vdW-DF2": [12.6, "at once", "at once", "at once"], "optB88-vdW": [9.7, 11.3, 12.3, 13.1], "HSE06-D3(BJ)": [9.5, 11.1, 12.2, 12.9], "spread": [3.1, null, null, null]}}, "log10_chance_that_a_colliding_molecule_reacts_before_it_leaves": {"r²SCAN+rVV10": [-19.7, -17.8, -16.5, -15.5], "rev-vdW-DF2": [-20.1, -18.1, -16.7, -15.7], "optB88-vdW": [-15.9, -14.8, -13.9, -13.3], "HSE06-D3(BJ)": [-19.0, -17.3, -16.0, -15.1], "spread": [4.2, 3.3, 2.8, 2.4]}, "log10_rate_per_site_per_second": {"r²SCAN+rVV10": [-15.6, -13.7, -12.4, -11.5], "rev-vdW-DF2": [-15.9, -14.0, -12.7, -11.7], "optB88-vdW": [-11.8, -10.7, -9.9, -9.3], "HSE06-D3(BJ)": [-14.9, -13.2, -12.0, -11.1], "spread": [4.1, 3.3, 2.8, 2.4]}}]}, "run_times": ["placing of the adsorbate's starts, by geometry alone: 10 s on 4 vCPUs (AMD EPYC).", "relaxations with a learned potential, and not DFT, 2 runs (157 atoms): 2 to 55 s each on one shared H100.", "anneals by molecular dynamics, and relaxations with a learned potential, and not DFT, 2 runs (128 to 157 atoms): 36 to 39 s each on one shared H100.", "search for poses with the learned potential PET-MAD-S 1.6.0 and D3 (157 atoms): 1,535 s on 16 vCPUs (Intel Xeon).", "r²SCAN+rVV10 relaxation, with the learned potential PET-MAD choosing the steps, 10 runs (120 to 157 atoms): 59 to 341 s each on 16 vCPUs (AMD EPYC, Intel Xeon).", "r²SCAN+rVV10 single point, with a search for lower electronic states, 11 runs (120 to 157 atoms): 175 to 869 s each on 16 vCPUs (AMD EPYC, Intel Xeon).", "r²SCAN+rVV10 relaxation of a molecule in the DFT code, with the learned potential PET-MAD choosing the steps, 2 runs (29 to 37 atoms): 62 to 101 s each on 16 vCPUs (AMD EPYC).", "r²SCAN+rVV10 single point of a molecule in the DFT code, with a search for lower electronic states, 2 runs (29 to 37 atoms): 54 to 86 s each on 16 vCPUs (AMD EPYC).", "search for the step's paths with the learned potential PET-MAD and D3(BJ) (157 atoms): 6,552 s on 16 vCPUs (AMD EPYC).", "first guesses at the step's saddles with the learned potential PET-MAD and D3(BJ) (157 atoms): 789 s on 16 vCPUs (AMD EPYC).", "searches for saddles and their ends with a learned potential, and not DFT, 3 runs (157 atoms): 22 to 384 s each on one shared H100.", "turning groups about their bonds, with no energies: 4 s on 4 vCPUs (Intel Xeon).", "checks of the proposed structures with the learned potential PET-MAD and D3(BJ) (157 atoms): 765 s on 8 vCPUs (Intel Xeon).", "r²SCAN+rVV10 search for saddles and their ends in the DFT code, with the learned potential PET-MAD choosing the steps (157 atoms): 21,959 s on 32 vCPUs (Intel Xeon).", "rev-vdW-DF2 single point of a molecule in the DFT code, with a search for lower electronic states, 2 runs (29 to 37 atoms): 30 to 31 s each on 16 vCPUs (AMD EPYC).", "optB88-vdW single point of a molecule in the DFT code, with a search for lower electronic states, 2 runs (29 to 37 atoms): 23 to 78 s each on 16 vCPUs (AMD EPYC, Intel Xeon).", "HSE06-D3(BJ) single point of a molecule in the DFT code, with a search for lower electronic states (37 atoms): 22 s on one H200.", "HSE06-D3(BJ) single point of a molecule in the DFT code, with a search for lower electronic states (29 atoms): 107 s on 16 vCPUs (Intel Xeon).", "rev-vdW-DF2 single point, with a search for lower electronic states, 2 runs (120 to 157 atoms): 120 to 136 s each on 16 vCPUs (AMD EPYC).", "optB88-vdW single point, with a search for lower electronic states, 2 runs (120 to 157 atoms): 162 to 183 s each on 16 vCPUs (AMD EPYC, Intel Xeon).", "HSE06-D3(BJ) single point, with a search for lower electronic states, 2 runs (120 to 157 atoms): 609 to 788 s each on 16 vCPUs (AMD EPYC).", "rev-vdW-DF2 single points on 5 structures in the DFT code, with a search for lower electronic states (157 atoms): 1,148 s on 16 vCPUs (Intel Xeon).", "optB88-vdW single points on 5 structures in the DFT code, with a search for lower electronic states (157 atoms): 1,312 s on 16 vCPUs (Intel Xeon).", "HSE06-D3(BJ) single points on 5 structures in the DFT code, with a search for lower electronic states (157 atoms): 10,500 s on 16 vCPUs (Intel Xeon).", "r²SCAN+rVV10 force constants by finite differences in the DFT code, 14 runs (29 to 157 atoms): 242 to 3,987 s each on 16 vCPUs (AMD EPYC, Intel Xeon)."]}